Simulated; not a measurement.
{"formula": "Sr4CaO5", "space_group": "I4/m", "property": "orbital make-up of the electronic states", "method": {"name": "r²SCAN, with Löwdin's projections of the states", "program": "our DFT code", "known_error": "In our tests on 61 crystals, our DFT code and VASP agreed within 0.05 eV on a centre and 1 point on a share nine times in ten, but another choice of orbitals often changes a share by 10 to 60% of itself, and typically moves a centre by 0.1 eV, or by 0.3 for an early metal's d and 0.7 for a metal's p."}, "notes": ["Our DFT code projects the states on free atoms' orbitals, made orthogonal by Löwdin's method, and our own script averages over energy, so counts and shares are approximate.", "A shell's centre is the mean energy of the middle 80% of its filled states, over all its element's atoms, and its marks are the means around their 10% and 90% points. Its count includes its share of the bonds, so a formally empty shell has one too.", "What a shell has below the lowest energy that is counted, as in the 2s bands of N, O and F, is left out, so its count can be short.", "Energies are from the valence-band top, and states are counted down to −12 eV. A shell may have gaps between its marks, so its centre is a mean and needn't be a level. Weight in a distant band can pull a mark far out, and the centre too.", "The shares of the highest filled and the lowest empty state are means over any states that are degenerate with them. Those within 0.3 eV can differ, since a flatter band nearby can outweigh that state.", "The rest of the states lies in shells that aren't named, such as most elements' outer s, or in no orbital, as between the atoms. Most metals' empty p shells aren't projected on, so their neighbours' counts and shares take in part of that weight.", "The empty d shells of Sr and Ca are projected on for the shares, and not for the counts.", "The d shells of Sr and Ca are wide enough to take in part of the neighbours' states, so their weight in the filled states can be too high.", "The remaining notes are on the crystal's structure and ground state.", "The gap in r²SCAN is typically 20 to 30% too narrow, by our tests."], "values": {"filled_shells": {"O 2p": {"electrons_per_atom": 5.4, "centre_eV": -0.81, "lower_mark_eV": -1.5, "upper_mark_eV": -0.3}}, "shares_within_0.3_eV_of_the_valence_band_top_percent": {"O 2p": 92, "Sr 4d": 4, "Ca 3d": 1, "the rest": 4}, "shares_within_0.3_eV_of_the_conduction_band_bottom_percent": {"Sr 4d": 82, "Ca 3d": 16, "O 2p": 1, "the rest": 1}, "shares_of_the_highest_filled_state_percent": {"O 2p": 97, "the rest": 2}, "shares_of_the_lowest_empty_state_percent": {"Sr 4d": 83, "Ca 3d": 16}}, "structure": {"cell": {"a": 8.044, "c": 5.101}, "sites": [["Sr", "8h", 0.2021, 0.3995, 0], ["Ca", "2a", 0, 0, 0], ["O", "2b", 0, 0, 0.5], ["O", "8h", 0.0952, 0.7102, 0]], "relaxed_in": "r²SCAN", "starting_structure": "a calculated one from the Alexandria database"}, "ground_state": {"method": "r²SCAN", "program": "our DFT code", "energy_above_hull_meV_per_atom": 20, "magnetic_order": "none"}, "run_times": {"this_property": ["Our DFT code, r²SCAN single point with density of states, 2 runs (10 atoms, 6×6×6 k-mesh, 13×13×13 k-mesh for the density of states): 14 to 16 s each on 16 vCPUs (AMD EPYC).", "Of these, the runs added for the analysis of the shells (methods run: r²SCAN) used 3.7 vCPU-minutes.", "Of these, the runs added for the analysis of the band edges (methods run: r²SCAN) used 4.3 vCPU-minutes.", "A calculation may also rest on runs that weren't added for it."]}}